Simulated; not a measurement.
{"formula": "FeRuRh2", "space_group": "I4/mmm", "property": "Mössbauer parameters", "of": {"nucleus": "99Ru"}, "method": {"name": "r²SCAN", "program": "dft", "known_error": "In our tests its isomer shifts missed 11 measured ones by 0.06 mm/s on average, of a range of 1.9."}, "notes": ["The parameters are for atoms at rest. Velocities are for the γ ray of 89.4 keV. The coupling is eQVzz, for the excited level's tabulated quadrupole moment Q of +231 mb (Stone, IAEA, INDC(NDS)-0833, 2021).", "The hyperfine field rests on the calculated magnetic order, leaves out its orbital and dipolar parts, which can be as large, and isn't given as a value. In our tests on two oxides, with parallel spins, it was 0.9 and 2.9 times the measured one.", "The isomer shift is against Ru metal, from the density at the nucleus by a straight line that is fitted to the measured shifts of 11 sites. Four of those are complex ions, which we calculated in salts of our own choice. We haven't compared this nucleus's calculated couplings with measured ones.", "The gradients are those of the magnetic state, whose order, uneven filling of the orbitals or slight distortion can give a site a gradient or an asymmetry that the structure's symmetry forbids.", "The remaining notes are on the crystal's structure and ground state.", "r²SCAN puts the magnetic metals Cr, Fe and Co too low in energy beside many of their compounds, so one that has been made can seem unstable, most of all where that element is among its competing phases.", "r²SCAN can give a metal moments that are too large, or that the real one lacks, and can choose the wrong order."], "caution": "The crystal's structure or ground state is in some doubt; see the notes after the results.", "structure": {"cell": {"a": 3.751, "c": 7.601}, "sites": [["Fe", "2a", 0, 0, 0], ["Ru", "2b", 0, 0, 0.5], ["Rh", "4d", 0, 0.5, 0.25]], "relaxed_in": "r²SCAN", "starting_structure": "a calculated one from the Alexandria database"}, "values": {"sites": {"Ru": {"isomer_shift_mm_per_s": -0.12, "quadrupole_coupling_mm_per_s": 0.12, "Vzz_1e21_V_per_m2": 1.5, "asymmetry": 0.13, "Vzz_axis": "at 85° to its shortest bond (to Fe)", "contact_hyperfine_field_T": null}}}, "ground_state": {"method": "r²SCAN", "program": "dft", "energy_above_hull_meV_per_atom": 105, "magnetic_order": "antiferromagnetic"}, "notes_on_the_results": {"notes": ["At Ru the calculation gives a contact hyperfine field of zero.", "By Löwdin's projections, Ru's d orbitals hold 7.32 electrons, and dxy + dx²−y² − (dxz + dyz)/2 − dz² is +0.13, with z along the axis of Vzz. These counts move charge from anions to cations, so they compare only between sites with like neighbours, and to about 0.03 electron. A positive imbalance makes Vzz more positive, but uneven p orbitals, which aren't counted, often outweigh it.", "The remaining notes are on the crystal's structure and ground state.", "A non-collinear magnetic order, of which none was calculated, is likely to be lower.", "In its magnetic order, a distortion strains the crystal by up to 0.4% and shifts atoms by up to 0.01 Å, which is averaged out in the structure that is given."]}, "run_times": {"this_property": ["r²SCAN single point with electric field gradients, 2 runs (8 atoms, spin-polarised): 66 s (1,944 k-points) and 2.0 min (3,888 k-points) on 16 vCPUs (Intel Xeon).", "r²SCAN single point (8 atoms, 882 k-points, spin-polarised): 19 s on 16 vCPUs (AMD EPYC).", "Together these used 55 vCPU-minutes."]}}